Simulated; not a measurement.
{"material": "amorphous Zr₈₆Ba₁₄ oxide", "nominal_atomic_percent": {"Ba": 4.9, "O": 65.03, "Zr": 30.07}, "how_its_cells_were_made": "The learned potential PET-MAD-S 1.6 cooled 6 melts of about 100 atoms (starting temperature 3800 to 4300 K) at 84 to 250 K/ps, with its pressure corrected to DFT's, to 45% of their starting temperature, and then to 300 K in a few ps. VASP, in r²SCAN+rVV10 without spin, then relaxed each glass's atoms and volume at 0 K. Springs kept the hot anions from pairing. So fast a quench leaves more disorder than a real glass has, and the composition may really crystallise or unmix.", "cell": "Number 2 of 6. One cell's values scatter about the glass's.", "atoms_in_the_cell": {"Ba": 5, "O": 65, "Zr": 30}, "structure": {"method": "A learned potential's quench, last relaxed in r²SCAN+rVV10 by our DFT code.", "cubic_cell_side_angstrom": 11.122, "positions_angstrom": {"Ba": [[0.81, 3.61, 5.08], [4.96, 2.95, 7.12], [1.2, 2.04, 9.0], [4.02, 5.8, 3.93], [9.78, 3.59, 0.39]], "O": [[8.49, 4.88, 3.5], [6.32, 2.39, 2.46], [2.72, 0.03, 10.11], [6.21, 7.87, 1.48], [9.75, 7.79, 6.19], [0.04, 1.03, 4.53], [5.3, 0.9, 8.82], [3.62, 9.18, 0.84], [8.27, 7.6, 3.7], [7.31, 10.72, 9.69], [10.98, 9.37, 4.08], [3.73, 7.4, 5.97], [9.75, 5.94, 1.36], [8.63, 8.07, 1.0], [5.25, 3.01, 4.69], [1.78, 9.52, 5.71], [6.25, 10.53, 0.97], [7.62, 9.42, 7.51], [5.03, 9.53, 10.04], [3.76, 9.52, 7.84], [1.01, 8.96, 10.86], [7.24, 5.0, 0.35], [7.58, 4.54, 5.93], [10.28, 3.77, 8.97], [4.65, 5.17, 10.89], [2.35, 3.5, 10.98], [7.34, 7.18, 6.24], [1.27, 10.52, 2.12], [2.26, 1.88, 3.57], [8.62, 1.56, 8.57], [1.97, 4.73, 8.66], [0.8, 4.06, 2.38], [10.21, 2.43, 6.53], [1.71, 7.26, 3.64], [8.62, 1.91, 3.53], [7.66, 2.08, 5.96], [10.03, 5.05, 6.67], [10.76, 6.14, 4.31], [6.76, 7.53, 9.5], [3.3, 9.34, 3.43], [0.41, 5.88, 10.55], [5.74, 0.04, 3.32], [4.96, 5.37, 8.13], [2.22, 6.51, 1.29], [2.95, 7.12, 9.37], [8.26, 10.33, 4.04], [10.81, 0.02, 9.64], [3.82, 3.58, 2.28], [5.7, 10.18, 6.15], [6.93, 3.48, 8.88], [10.39, 7.28, 8.81], [8.02, 1.69, 0.49], [9.74, 10.69, 6.72], [8.21, 5.63, 8.52], [9.03, 8.92, 9.83], [5.36, 2.23, 11.02], [3.1, 4.55, 6.07], [5.59, 8.5, 4.24], [1.18, 6.63, 6.91], [3.64, 0.99, 1.6], [0.52, 1.65, 0.6], [3.48, 0.32, 5.02], [9.42, 10.66, 1.52], [11.07, 8.07, 1.79], [6.13, 5.14, 2.73]], "Zr": [[1.54, 10.99, 4.16], [3.87, 9.36, 5.6], [7.04, 1.7, 9.87], [0.08, 5.5, 8.38], [7.72, 6.27, 2.0], [8.5, 7.56, 8.03], [9.35, 0.99, 5.4], [5.49, 3.91, 1.19], [2.06, 2.59, 1.64], [0.39, 6.02, 2.44], [7.14, 8.94, 10.93], [5.14, 9.36, 2.43], [9.17, 10.73, 8.58], [7.54, 0.74, 2.27], [3.01, 9.08, 9.77], [7.23, 8.99, 5.35], [9.48, 9.07, 2.86], [0.56, 7.85, 5.4], [4.37, 1.6, 3.56], [2.02, 8.56, 1.96], [4.45, 0.36, 11.04], [5.73, 10.18, 8.2], [8.73, 3.52, 7.47], [6.38, 5.47, 9.5], [0.07, 10.87, 0.47], [10.42, 7.58, 10.9], [7.24, 3.34, 4.25], [3.18, 6.04, 7.34], [8.84, 6.04, 5.24], [2.59, 5.46, 10.64]]}}, "density": {"method": "The volume that VASP's r²SCAN+rVV10 gave after the learned potential's quench.", "known_error": "It was 4% from the measured density (root mean square) in 45 oxide glasses and dense films.", "g_per_cm3": 5.39}, "thermal_conductivity": {"method": "Calculated by the harmonic theory of Allen and Feldman, in r²SCAN+rVV10 without spin, by our plane-wave PAW DFT code. That relaxed the cell's atoms again at its volume, to 0.003 eV/Å, and found its force constants by perturbation theory, at 500 eV and Γ. They were interpolated to 4×4×4 wavevectors, with the long-ranged forces of the Born charges. A mode's diffusivity sums its couplings to the others by the heat flux, and we gave that sum's delta function a Gaussian's standard deviation of 1.1 meV, which is four spacings of the lower half of the modes. The modes have Bose–Einstein statistics, and the structure is frozen at every temperature. Anharmonicity, the long free paths of sound waves, any electrons' heat and a film's interfaces are left out.", "known_error": "It usually reads low, and it failed its check on films. For about 55 bulk oxide glasses at room temperature, it gave a median 0.8 of the measured value, and 0.65 to 1.1 for eight in ten. About a quarter of those were measured as diffusivities, which we multiplied by our own heat capacities. For 19 oxide and nitride films the median was 0.8 too, but that range was 0.5 to 1.6, and it predicted the changes between one laboratory's films no better than assuming none. In–Zn and In–Ga–Zn oxides read 0.45 to 0.75, and no oxide of Hf or Zr could be checked. Other temperatures are nearly unchecked, and the cold values can be much lower still, as Si₃N₄'s was at 100 K.", "at_300_k_w_per_m_k": 0.845, "along_x_y_and_z_at_300_k_w_per_m_k": [0.78, 0.862, 0.892], "by_temperature_w_per_m_k": {"100 K": 0.41, "150 K": 0.58, "200 K": 0.702, "250 K": 0.786, "300 K": 0.845, "400 K": 0.916, "500 K": 0.955, "600 K": 0.978}}, "dielectric_response": {"method": "Perturbation theory in r²SCAN+rVV10 by our DFT code, on a shifted 2×2×2 mesh, with the ions' part from the harmonic modes at Γ. One soft mode can dominate that part in a cell.", "known_error": "These weren't themselves checked against measurements. In 356 oxide cells both constants were a median 2% above those of a method in VASP, whose static constant erred by about 25% against measured oxides. That one was 1.6 to 1.8 times too high for five of nine films with much La or Zr, and only 0.4 to 0.6 of the four highest measured constants, those of Nb₂O₅, SrTa₂O₆, LaLuO₃ and a bismuth borate.", "electronic_dielectric_constant": 4.37, "static_dielectric_constant": 19.0, "mean_born_charges_e": {"Ba": 2.83, "O": -2.54, "Zr": 5.02}}, "notes_on_the_results": {"remarks": ["1 of the 6 melts showed Bragg peaks at first, and ended amorphous only when cooled again, faster."]}, "run_times": ["r²SCAN+rVV10 relaxation, perturbation theory with a field and Allen–Feldman sums in our DFT code (100 atoms): 588 s on 16 vCPUs (AMD EPYC)."]}